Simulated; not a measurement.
{"formula": "CoZn3", "space_group": "I4/mmm", "property": "relaxed structure and formation energy", "method": {"name": "r²SCAN", "program": "dft", "known_error": "On magnetic metals in our tests, it missed measured formation enthalpies by 0.08 eV per atom and volumes by 2% on average. Its competing phases and elements may have used any of our builds. Put on one zero, their energies agreed within 0.13 meV per atom in nine of ten, but about one magnetic run in fifty ended in another state."}, "notes": ["A learned potential took the relaxation's first steps, and DFT finished it. No distortion of lower symmetry was looked for, except any that an order of spins or orbitals brings, so the crystal may be unstable against one.", "The hull is built from a list of measured and predicted phases of these elements, in the same method. Most of those were relaxed by a learned potential and then loosely by DFT, which in a few left the potential's cell as it was.", "In our tests the cohesive energies of 22 transition metals missed by 0.4 eV per atom on average, and a compound carries its elements' errors in proportion.", "The states at the Fermi level are averaged over about 0.1 eV.", "A label such as Zn1 counts that element's sites, in the structure's order.", "The formation energy is relative to ferromagnetic fcc Co (lower in r²SCAN than its usual form) and hcp Zn.", "r²SCAN puts the magnetic metals Cr, Fe and Co too low in energy beside many of their compounds, so one that has been made can seem unstable, most of all where that element is among its competing phases. In our tests, the formation energies of CoSb, Co₂P, Zr₂Co, HfCo₂, FeGe, FeSi and Cr₃Si lay about 0.1 to 0.2 eV per atom above measured ones, but those of Pt's alloys with Cr or Fe (CrPt₃, FePt, FePt₃ and Fe₃Pt) lay about as far below.", "r²SCAN can give a metal moments that are too large, or that the real one lacks, and can choose the wrong order."], "caution": "Some of these results are doubtful; see the notes after them.", "values": {"formation_energy_eV_per_atom": -0.027, "energy_above_hull_meV_per_atom": 39, "cohesive_energy_eV_per_atom": 2.31, "band_gap_eV": 0.0, "states_at_fermi_level_per_eV_per_atom": 0.14, "unenhanced_sommerfeld_coefficient_mJ_per_K2_per_mol_of_atoms": 0.32, "density_g_per_cm3": 8.37, "volume_Å3_per_atom": 12.64, "magnetic_order": "antiferromagnetic", "kind_of_order_is_decided_in_this_method": false, "net_moment_μB_per_formula_unit": 0.0, "dimensions_of_bonding": 3, "is_polar": false, "nearest_neighbours_Å": {"Co–Zn": 2.54, "Zn–Zn": 2.57}, "neighbours": {"Co": "12 Zn (4 at 2.54, 4 at 2.65 and 4 at 2.66 Å) [cuboctahedron]", "Zn1": "4 Co at 2.54 Å and 8 Zn (4 at 2.63 and 4 at 2.65 Å) [cuboctahedron]", "Zn2": "8 Zn (4 at 2.57 and 4 at 2.65 Å) and 4 Co at 2.66 Å [cuboctahedron]", "Zn3": "8 Zn (4 at 2.57 and 4 at 2.63 Å) and 4 Co at 2.65 Å [cuboctahedron]"}, "shortest_distances_of_other_pairs_Å": {"Co–Co": 3.43}, "lowest_mixture_of_other_formulas": [{"formula": "Co2Zn11", "space_group": "I-43m", "share_of_atoms": 0.609, "formation_energy_eV_per_atom": -0.065, "structure_is_from": "the Materials Project"}, {"formula": "Co2Zn3", "space_group": "P4_132", "share_of_atoms": 0.391, "formation_energy_eV_per_atom": -0.069, "structure_is_from": "our own calculations"}], "energy_above_that_mixture_meV_per_atom": 39}, "structure": {"cell": {"a": 3.742, "c": 14.452}, "sites": [["Co", "4e", 0, 0, 0.1188], ["Zn", "4c", 0, 0.5, 0], ["Zn", "4d", 0, 0.5, 0.25], ["Zn", "4e", 0, 0, 0.3721]], "relaxed_in": "r²SCAN", "before_relaxation": {"source": "a calculated one from the Alexandria database", "space_group": "I4/mmm", "cell": {"a": 3.707, "c": 15.095}, "sites": [["Co", "4e", 0, 0, 0.1203], ["Zn", "4c", 0, 0.5, 0], ["Zn", "4d", 0, 0.5, 0.25], ["Zn", "4e", 0, 0, 0.3732]]}}, "notes_on_the_results": {"notes": ["Another structure of this formula, one from the Materials Project in space group I4/mmm too but with its atoms arranged differently, lies 5 meV per atom below the crystal. That structure has a formation energy of −0.033 eV per atom and 12.7 Å³ per atom, and is listed with 4 atoms in its primitive cell. On its own mesh of k-points, that structure's gap is zero in r²SCAN.", "The magnetic order is undecided, since the lowest states are too close to rank with confidence.", "Its electrons could fill whole bands, but these overlap the next by at least 0.86 eV."]}, "run_times": {"relaxation_and_ground_state": ["The learned potential PET-OMat, first guess at the structure, which DFT may not use (8 atoms): 7 s on 4 vCPUs (AMD EPYC).", "r²SCAN single point, 9 runs (8 atoms): from 8 s (100 k-points, spin-polarised) to 35 s (1,024 k-points, spin-polarised) on 4 vCPUs (AMD EPYC), summing to 2.8 min.", "r²SCAN single point, 12 runs (spin-polarised): from 8 s (16 atoms, 256 k-points, light settings) to 23 s (32 atoms, 128 k-points, light settings) on 16 vCPUs (AMD EPYC), summing to 2.6 min.", "r²SCAN relaxation, 5 runs (spin-polarised): from 14 s (8 atoms, 400 k-points, 5 steps) to 25 s (16 atoms, 200 k-points, 7 steps) on 16 vCPUs (AMD EPYC), summing to 99 s.", "r²SCAN single point with band energies (16 atoms, 512 k-points, bands at 186 k-points, spin-polarised): 50 s on 16 vCPUs (AMD EPYC).", "Together these used 93 vCPU-minutes."]}}